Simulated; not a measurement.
{"formula": "NbFe3Ga2", "space_group": "C2/m", "property": "relaxed structure and formation energy", "method": {"name": "r²SCAN", "program": "dft", "known_error": "On magnetic metals in our tests, it missed measured formation enthalpies by 0.08 eV per atom and volumes by 2% on average. Its competing phases and elements may have used any of our builds. Put on one zero, their energies agreed within 0.13 meV per atom in nine of ten, but about one magnetic run in fifty ended in another state."}, "notes": ["A learned potential took the relaxation's first steps, and DFT finished it. No distortion of lower symmetry was looked for, except any that an order of spins or orbitals brings, so the crystal may be unstable against one.", "The hull is built from a list of measured and predicted phases of these elements, in the same method. Most of those were relaxed by a learned potential and then loosely by DFT, which in a few left the potential's cell as it was.", "In our tests the cohesive energies of 22 transition metals missed by 0.4 eV per atom on average, and a compound carries its elements' errors in proportion.", "The states at the Fermi level are averaged over about 0.1 eV.", "A label such as Fe1 counts that element's sites, in the structure's order.", "The formation energy is relative to bcc Nb, ferromagnetic bcc Fe and α-Ga.", "Our list of phases has no other structure of this formula, so none was compared.", "r²SCAN puts the magnetic metals Cr, Fe and Co too low in energy beside many of their compounds, so one that has been made can seem unstable, most of all where that element is among its competing phases. In our tests, the formation energies of CoSb, Co₂P, Zr₂Co, HfCo₂, FeGe, FeSi and Cr₃Si lay about 0.1 to 0.2 eV per atom above measured ones, but those of Pt's alloys with Cr or Fe (CrPt₃, FePt, FePt₃ and Fe₃Pt) lay about as far below.", "r²SCAN can give a metal moments that are too large, or that the real one lacks, and can choose the wrong order."], "caution": "Some of these results are doubtful; see the notes after them.", "values": {"formation_energy_eV_per_atom": -0.092, "energy_above_hull_meV_per_atom": 133, "cohesive_energy_eV_per_atom": 4.44, "band_gap_eV": 0.0, "states_at_fermi_level_per_eV_per_atom": 0.53, "unenhanced_sommerfeld_coefficient_mJ_per_K2_per_mol_of_atoms": 1.24, "density_g_per_cm3": 8.27, "volume_Å3_per_atom": 13.38, "magnetic_order": "antiferromagnetic", "kind_of_order_is_decided_in_this_method": true, "net_moment_μB_per_formula_unit": 0.0, "dimensions_of_bonding": 3, "is_polar": false, "nearest_neighbours_Å": {"Fe–Ga": 2.49, "Nb–Fe": 2.57}, "neighbours": {"Nb": "8 Fe at 2.57 to 2.71 Å and 6 Ga at 2.88 to 3.03 Å", "Fe1": "5 Ga at 2.51 to 2.66 Å, 3 Nb (1 at 2.60 and 2 at 2.62 Å) and 6 Fe at 2.96 to 3.08 Å", "Fe2": "4 Ga (1 at 2.50, 1 at 2.57 and 2 at 2.60 Å), 4 Nb (1 at 2.57, 1 at 2.59 and 2 at 2.61 Å) and 6 Fe (1 at 2.92, 3 at 2.99 and 2 at 3.08 Å)", "Fe3": "7 Ga at 2.49 to 2.69 Å, 6 Fe (1 at 2.53 and 5 at 2.96 to 3.06 Å) and 1 Nb at 2.71 Å", "Ga1": "8 Fe (2 at 2.57, 4 at 2.60 and 2 at 2.66 Å) and 6 Nb (2 at 2.94 and 4 at 3.03 Å)", "Ga2": "8 Fe (4 at 2.49, 2 at 2.52 and 2 at 2.68 Å) and 2 Ga at 2.86 Å", "Ga3": "8 Fe at 2.50 to 2.69 Å, 1 Ga at 2.86 Å and 3 Nb (1 at 2.88 and 2 at 2.95 Å)"}, "lowest_mixture_of_other_formulas": [{"formula": "Fe3Ga", "space_group": "Pm-3m", "share_of_atoms": 0.667, "formation_energy_eV_per_atom": -0.126, "structure_is_from": "the Materials Project"}, {"formula": "Nb3Ga2", "space_group": "P4/mbm", "share_of_atoms": 0.208, "formation_energy_eV_per_atom": -0.449, "structure_is_from": "the Materials Project"}, {"formula": "NbGa2", "space_group": "Pnma", "share_of_atoms": 0.125, "formation_energy_eV_per_atom": -0.378, "structure_is_by_analogy": true}], "energy_above_that_mixture_meV_per_atom": 133}, "structure": {"cell": {"a": 7.231, "b": 4.295, "c": 10.352, "beta": 93.11}, "sites": [["Nb", "4i", 0.3409, 0, 0.1676], ["Fe", "4i", 0.0121, 0, 0.2575], ["Fe", "4i", 0.3289, 0, 0.9187], ["Fe", "4i", 0.3513, 0, 0.4301], ["Ga", "2a", 0, 0, 0], ["Ga", "2c", 0, 0, 0.5], ["Ga", "4i", 0.3175, 0, 0.6766]], "relaxed_in": "r²SCAN", "before_relaxation": {"source": "a calculated one from the Alexandria database", "space_group": "P-3m1", "cell": {"a": 4.17, "c": 10.176}, "sites": [["Nb", "2d", "1/3", "2/3", 0.1701], ["Fe", "2c", 0, 0, 0.255], ["Fe", "2d", "1/3", "2/3", 0.4247], ["Fe", "2d", "1/3", "2/3", 0.9174], ["Ga", "1a", 0, 0, 0], ["Ga", "1b", 0, 0, 0.5], ["Ga", "2d", "1/3", "2/3", 0.67]]}}, "notes_on_the_results": {"notes": ["The crystal's relaxation began in space group P-3m1 with 12 atoms in the primitive cell, and didn't keep that symmetry.", "Against the structure on which the magnetic orders were first compared, the lowest one's relaxation strains the crystal by up to 3.6% and shifts atoms by up to 0.14 Å."]}, "run_times": {"relaxation_and_ground_state": ["The learned potential PET-OMat, first guess at the structure, which DFT may not use (12 atoms): 12 s on 4 vCPUs (AMD EPYC).", "r²SCAN single point, 12 runs (12 atoms, spin-polarised): from 76 s (243 k-points, light settings) to 5.0 min (72 k-points) on 4 vCPUs (Intel Xeon), summing to 28 min.", "r²SCAN single point, 4 runs (24 atoms, 162 k-points, spin-polarised, light settings): 12 to 59 s each on 16 vCPUs, summing to 2.5 min.", "r²SCAN relaxation, 5 runs (spin-polarised): from 16 s (12 atoms, 243 k-points, 8 steps) to 77 s (24 atoms, 135 k-points, 9 steps) on 16 vCPUs (Intel Xeon), summing to 4.4 min.", "r²SCAN single point, 15 runs (12 atoms, light settings): from 15 s (324 k-points) to 91 s (324 k-points, spin-polarised) on 4 vCPUs (Intel Xeon), summing to 10 min.", "r²SCAN single point, 24 runs (spin-polarised): from 9 s (24 atoms, 162 k-points, light settings) to 87 s (24 atoms, 200 k-points, light settings) on 16 vCPUs, summing to 15 min.", "r²SCAN single point with band energies (24 atoms, 288 k-points, bands at 218 k-points, spin-polarised): 2.9 min on 16 vCPUs (Intel Xeon).", "Together these used 9.3 vCPU-hours."]}}